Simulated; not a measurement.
{"formula": "LaY4Cu5", "space_group": "P4/mmm", "property": "relaxed structure and formation energy", "method": {"name": "r²SCAN", "program": "dft", "known_error": "On alloys and other crystals with few anions or none in our tests, it missed measured formation enthalpies by 0.05 eV per atom and volumes by 1.5% on average. Its competing phases and elements may have used any of our builds. Put on one zero, their energies agreed within 0.13 meV per atom in nine of ten, but about one magnetic run in fifty ended in another state."}, "notes": ["A learned potential took the relaxation's first steps, and DFT finished it. No distortion of lower symmetry was looked for, except any that an order of spins or orbitals brings, so the crystal may be unstable against one.", "The hull is built from a list of measured and predicted phases of these elements, in the same method. Most of those were relaxed by a learned potential and then loosely by DFT, which in a few left the potential's cell as it was.", "In our tests the cohesive energies of 22 transition metals missed by 0.4 eV per atom on average, and a compound carries its elements' errors in proportion.", "The states at the Fermi level are averaged over about 0.1 eV.", "A label such as Y1 counts that element's sites, in the structure's order.", "The formation energy is relative to double hcp La, hcp Y (ferromagnetic in r²SCAN, unlike the real metal; the moments lower that metal by about 40 meV per Y atom) and fcc Cu.", "Our list of phases has no other structure of this formula, so none was compared."], "values": {"formation_energy_eV_per_atom": -0.196, "energy_above_hull_meV_per_atom": 30, "cohesive_energy_eV_per_atom": 4.18, "band_gap_eV": 0.0, "states_at_fermi_level_per_eV_per_atom": 0.61, "unenhanced_sommerfeld_coefficient_mJ_per_K2_per_mol_of_atoms": 1.43, "density_g_per_cm3": 6.3, "volume_Å3_per_atom": 21.4, "magnetic_order": "none", "dimensions_of_bonding": 3, "is_polar": false, "nearest_neighbours_Å": {"Y–Cu": 2.95, "La–Cu": 3.18}, "neighbours": {"La": "8 Cu at 3.18 Å, 4 La at 3.49 Å and 2 Y at 3.62 Å", "Y1": "8 Cu (4 at 2.95 and 4 at 3.00 Å), 5 Y (1 at 3.44 and 4 at 3.49 Å) and 1 La at 3.62 Å", "Y2": "8 Cu at 3.01 Å and 6 Y (2 at 3.44 and 4 at 3.49 Å)", "Cu1": "8 Y at 3.01 Å and 6 Cu (2 at 3.45 and 4 at 3.49 Å)", "Cu2": "4 Y at 2.95 Å, 4 La at 3.18 Å and 5 Cu (1 at 3.32 and 4 at 3.49 Å)", "Cu3": "8 Y (4 at 3.00 and 4 at 3.01 Å) and 6 Cu (1 at 3.32, 1 at 3.45 and 4 at 3.49 Å)"}, "lowest_mixture_of_other_formulas": [{"formula": "YCu", "space_group": "Pnma", "share_of_atoms": 0.8, "formation_energy_eV_per_atom": -0.242, "structure_is_from": "the Materials Project"}, {"formula": "LaCu", "space_group": "Pnma", "share_of_atoms": 0.2, "formation_energy_eV_per_atom": -0.162, "structure_is_from": "the Materials Project"}], "energy_above_that_mixture_meV_per_atom": 30}, "structure": {"cell": {"a": 3.489, "c": 17.577}, "sites": [["La", "1a", 0, 0, 0], ["Y", "2g", 0, 0, 0.2062], ["Y", "2g", 0, 0, 0.4021], ["Cu", "1d", 0.5, 0.5, 0.5], ["Cu", "2h", 0.5, 0.5, 0.1144], ["Cu", "2h", 0.5, 0.5, 0.3035]], "relaxed_in": "r²SCAN", "before_relaxation": {"source": "a calculated one from the Alexandria database", "space_group": "P4/mmm", "cell": {"a": 3.491, "c": 17.817}, "sites": [["La", "1a", 0, 0, 0], ["Y", "2g", 0, 0, 0.2055], ["Y", "2g", 0, 0, 0.4017], ["Cu", "1d", 0.5, 0.5, 0.5], ["Cu", "2h", 0.5, 0.5, 0.1125], ["Cu", "2h", 0.5, 0.5, 0.3032]]}}, "notes_on_the_results": {"notes": ["The relaxed crystal is itself among the listed phases, one from Alexandria.", "No lower state came from starting with parallel spins."]}, "run_times": {"relaxation_and_ground_state": ["The learned potential PET-MAD, first guess at the structure, which DFT may not use (10 atoms): 11 s on 4 vCPUs (AMD EPYC).", "r²SCAN single point, 5 runs (10 atoms): from 14 s (144 k-points, light settings) to 28 s (392 k-points) on 4 vCPUs (AMD EPYC), summing to 1.7 min.", "r²SCAN relaxation (10 atoms, 256 k-points, 4 steps): 11 s on 16 vCPUs (AMD EPYC).", "r²SCAN single point with band energies (10 atoms, 256 k-points, bands at 130 k-points): 13 s on 16 vCPUs (AMD EPYC).", "Together these used 14 vCPU-minutes."]}}